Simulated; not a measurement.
{"formula": "Bi2CrO6", "space_group": "P4_2/mnm", "property": "electric field gradients and quadrupole couplings", "method": {"name": "r²SCAN", "program": "dft", "known_error": "In our tests on 74 crystals, none a known magnet or with a U, 83 quadrupole couplings lay typically 10% from the measured ones, but small ones can be far off, and in four salts with nearly degenerate d orbitals Fe's Mössbauer splittings were mostly 1.6 to 3 times too large."}, "notes": ["The gradients are for atoms at rest. Vzz is the tensor's principal value of largest size. A coupling is the size of eQVzz/h, for the isotope's tabulated quadrupole moment Q (Stone, IAEA, INDC(NDS)-0833, 2021, and for Bi arXiv:2503.19488). A site's number counts its element's sites in the structure's order. The gradients are calculated with harder PAW data than usual, which can change the gradients at elements other than Bi by about a tenth.", "Spin–orbit coupling is left out, which can move the gradients at and beside Bi. In our tests it moved some heavy elements' by next to nothing, and Bi's in Bi₂Se₃ by over half.", "The gradients are those of the magnetic state, whose order, uneven filling of the orbitals or slight distortion can give a site a gradient or an asymmetry that the structure's symmetry forbids. Where it makes a site's atoms differ, the largest is given. An NQR line leaves out the hyperfine field of that order, which would split it.", "The remaining notes are on the crystal's structure and ground state.", "A non-collinear magnetic order, of which none was calculated, may be lower.", "Without a U, r²SCAN can turn an insulating oxide or halide with moments into a metal.", "r²SCAN can give a metal moments that are too large, or that the real one lacks, and can choose the wrong order."], "caution": "Some of these results are doubtful; see the notes after them.", "structure": {"cell": {"a": 4.853, "c": 9.856}, "sites": [["Bi", "4e", 0, 0, 0.3338], ["Cr", "2a", 0, 0, 0], ["O", "4f", 0.2912, 0.2912, 0], ["O", "8j", 0.316, 0.316, 0.3466]], "relaxed_in": "r²SCAN", "starting_structure": "a calculated one from the Open Quantum Materials Database"}, "values": {"sites": {"Bi": {"Vzz_1e21_V_per_m2": 12.9, "asymmetry": 0.98, "isotope": "209Bi", "quadrupole_coupling_size_MHz": 132, "highest_NQR_line_MHz": 20.1}, "Cr": {"Vzz_1e21_V_per_m2": -1.98, "asymmetry": 0.07, "isotope": "53Cr", "quadrupole_coupling_size_MHz": 7.17, "highest_NQR_line_MHz": 3.59}, "O1": {"Vzz_1e21_V_per_m2": -13.2, "asymmetry": 0.59, "isotope": "17O", "quadrupole_coupling_size_MHz": 8.16, "highest_NQR_line_MHz": 2.31}, "O2": {"Vzz_1e21_V_per_m2": -11.1, "asymmetry": 0.55, "isotope": "17O", "quadrupole_coupling_size_MHz": 6.89, "highest_NQR_line_MHz": 1.96}}}, "ground_state": {"method": "r²SCAN", "program": "dft", "energy_above_hull_meV_per_atom": 242, "magnetic_order": "antiferromagnetic"}, "notes_on_the_results": {"notes": ["By Löwdin's projections, Bi's p orbital along the axis of Vzz holds 0.53 electrons, and the two across it 0.55 each on average. These counts move charge from anions to cations, so they compare only between sites with like neighbours, and to about 0.03 electron. In our tests an imbalance of under 0.2 electron followed the gradient poorly.", "At Cr, O1 and O2, a coarser mesh of k-points may change the gradient by up to a quarter, or by 0.04 × 10²¹ V/m² where it is small.", "Where the asymmetry is near 1, Vzz's sign and axis say little.", "The remaining notes are on the crystal's structure and ground state.", "Another structure of this formula, one built by analogy with a form of Bi₂WO₆, in space group Aea2, lies 218 meV per atom below the crystal."]}, "run_times": {"this_property": ["r²SCAN single point with electric field gradients, 2 runs (36 atoms, spin-polarised, 800 eV cutoff): 3.2 min (108 k-points) and 8.2 min (224 k-points) on 16 vCPUs.", "r²SCAN single point (36 atoms, 192 k-points, spin-polarised): 3.0 min on 16 vCPUs (Intel Xeon).", "Together these used 3.9 vCPU-hours."]}}